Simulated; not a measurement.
{"material": "amorphous Co₆₁B₂₀Ti₁₉", "nominal_atomic_percent": {"B": 20.0, "Co": 61.0, "Ti": 19.0}, "how_its_cells_were_made": "The learned potential PET-OMat-S 1.0 cooled 4 melts of about 100 atoms (starting temperature 2700 to 2900 K) at 73 to 80 K/ps, with its pressure corrected to DFT's, to 45% of their starting temperature, and then to 300 K in a few ps. VASP, in r²SCAN at one k-point, with collinear spin from a ferromagnetic start, then relaxed each glass's atoms and volume at 0 K. So fast a quench leaves more disorder than a real glass has, and the composition may really crystallise or unmix.", "cell": "Number 2 of 4. One cell's values scatter about the glass's.", "atoms_in_the_cell": {"B": 20, "Co": 62, "Ti": 19}, "structure": {"method": "A learned potential's quench, relaxed in r²SCAN by VASP.", "cubic_cell_side_angstrom": 10.218, "positions_angstrom": {"B": [[8.44, 3.07, 7.56], [8.02, 1.27, 4.03], [9.82, 9.05, 4.64], [0.66, 2.75, 4.54], [2.4, 2.52, 2.2], [9.6, 8.69, 10.11], [3.39, 1.54, 8.45], [4.86, 6.1, 8.69], [5.33, 1.51, 0.72], [3.24, 6.64, 0.9], [8.1, 6.52, 7.08], [2.43, 7.81, 3.53], [4.96, 7.43, 5.57], [6.3, 1.22, 6.56], [9.33, 5.13, 10.03], [7.16, 3.62, 1.99], [2.3, 9.19, 9.72], [4.52, 4.41, 3.86], [3.22, 0.24, 5.52], [6.19, 4.88, 9.12]], "Co": [[1.23, 9.71, 6.05], [4.33, 3.77, 5.77], [0.87, 7.45, 4.82], [3.04, 9.77, 7.65], [5.48, 3.5, 0.64], [0.95, 2.11, 0.71], [2.11, 4.71, 6.7], [2.09, 1.39, 4.01], [5.94, 6.01, 4.49], [6.75, 6.99, 8.79], [1.87, 3.18, 8.71], [8.99, 3.01, 3.87], [2.76, 8.47, 1.6], [8.13, 4.62, 5.8], [2.64, 0.59, 1.74], [4.35, 6.99, 2.73], [0.61, 9.08, 8.61], [8.25, 9.38, 1.23], [6.73, 7.8, 6.44], [9.41, 7.04, 8.61], [9.08, 3.31, 1.34], [1.34, 9.51, 3.51], [2.79, 5.68, 9.03], [3.79, 9.83, 3.57], [9.97, 5.94, 6.53], [4.09, 10.17, 10.12], [3.38, 2.32, 0.28], [3.74, 7.84, 9.55], [5.32, 1.74, 8.92], [8.13, 9.06, 8.73], [9.76, 2.99, 9.12], [8.12, 9.58, 3.47], [9.31, 0.75, 9.97], [8.14, 4.9, 8.35], [2.6, 3.71, 4.11], [4.39, 1.57, 6.65], [7.17, 1.65, 2.19], [6.77, 0.29, 10.21], [8.46, 7.13, 0.4], [7.37, 5.14, 0.63], [0.81, 3.6, 2.6], [7.63, 1.14, 8.07], [0.79, 9.66, 0.91], [9.93, 0.92, 4.89], [1.81, 6.2, 2.49], [1.14, 4.47, 0.43], [7.28, 7.13, 2.45], [9.54, 8.36, 6.67], [8.04, 2.09, 5.89], [5.04, 9.56, 5.93], [6.42, 3.18, 7.33], [1.7, 0.87, 9.19], [0.53, 5.08, 8.46], [3.12, 8.38, 5.34], [8.03, 5.06, 3.25], [4.33, 7.5, 7.39], [9.69, 5.61, 1.8], [5.49, 10.15, 2.02], [10.18, 3.38, 6.4], [5.77, 4.99, 2.44], [6.1, 0.86, 4.45], [4.95, 5.87, 0.37]], "Ti": [[4.18, 3.83, 8.43], [3.19, 6.0, 4.92], [1.08, 7.02, 0.09], [8.39, 7.09, 4.76], [2.13, 2.19, 6.38], [5.71, 9.57, 8.14], [7.84, 9.83, 5.94], [0.28, 5.12, 4.37], [1.75, 7.35, 7.33], [3.38, 4.54, 1.71], [6.51, 3.35, 4.48], [10.02, 7.94, 2.5], [5.87, 8.13, 0.63], [7.42, 2.82, 9.8], [9.94, 0.98, 7.51], [9.87, 1.07, 2.44], [6.01, 8.56, 3.91], [4.53, 2.18, 2.89], [5.91, 5.45, 6.8]]}}, "density": {"method": "The volume that VASP's r²SCAN gave after the learned potential's quench.", "known_error": "Against 31 measured amorphous metals it was 3% high on average, and its root-mean-square error in a change was 9%.", "g_per_cm3": 7.44}}